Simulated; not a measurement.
{"material": "amorphous Si₆₅N₃₅ at 2.564 g/cm³", "nominal_atomic_percent": {"N": 35.0, "Si": 65.0}, "how_its_cells_were_made": "Learned potentials (NEPs) cooled 6 melts of about 99 atoms (starting temperature 3300 to 3500 K) at 5.8 to 24 K/ps, at the stated density. Of several coolings of each, the amorphous one of lowest energy was annealed by the learned potential PET-MAD. The amorphous ones were 6 from NEP89. VASP, in r²SCAN+rVV10 without spin, then relaxed each glass's atoms at 0 K. Springs hindered gas molecules from forming while it was hot. The density is an input. So fast a quench leaves far more dangling bonds than a real film has, and the composition may really crystallise or unmix.", "cell": "Number 2 of 6. One cell's values scatter about the glass's.", "atoms_in_the_cell": {"N": 34, "Si": 64}, "structure": {"method": "A learned potential's quench, last relaxed in r²SCAN+rVV10 by our DFT code.", "cubic_cell_side_angstrom": 11.377, "positions_angstrom": {"N": [[0.48, 0.33, 3.89], [5.09, 9.81, 5.3], [5.34, 1.3, 2.49], [5.88, 6.85, 2.51], [10.3, 5.45, 4.89], [9.01, 4.52, 2.42], [5.08, 1.34, 5.25], [7.61, 5.77, 4.35], [5.02, 8.33, 0.28], [9.39, 7.86, 5.93], [4.42, 11.11, 0.43], [0.68, 9.12, 2.72], [9.78, 7.35, 3.08], [3.91, 9.9, 9.5], [7.35, 8.52, 4.2], [9.67, 10.01, 4.02], [9.28, 5.38, 7.36], [4.29, 2.48, 0.12], [6.22, 3.97, 1.67], [5.52, 9.78, 2.56], [3.33, 8.01, 2.67], [0.61, 9.48, 5.48], [2.45, 9.12, 0.46], [7.22, 0.02, 4.11], [2.95, 10.89, 2.73], [2.9, 7.67, 5.33], [7.23, 2.86, 3.98], [4.5, 0.46, 7.45], [1.89, 7.66, 9.57], [2.63, 11.36, 5.53], [2.07, 9.3, 7.41], [0.47, 6.95, 6.95], [1.07, 6.51, 3.55], [0.49, 7.17, 0.83]], "Si": [[6.35, 9.91, 4.07], [8.9, 3.74, 6.75], [7.31, 4.21, 5.14], [2.21, 0.54, 3.94], [1.4, 10.64, 6.54], [3.81, 0.99, 10.76], [2.84, 3.49, 0.02], [5.21, 4.42, 5.95], [7.13, 2.55, 8.04], [2.75, 6.84, 3.82], [9.06, 8.44, 4.3], [5.5, 5.35, 10.25], [10.69, 1.01, 10.04], [10.65, 1.6, 4.18], [5.01, 2.15, 6.85], [10.27, 4.17, 1.21], [1.77, 3.17, 9.4], [11.05, 0.6, 7.68], [3.9, 4.74, 3.99], [1.46, 1.5, 10.99], [7.44, 4.09, 9.75], [0.01, 10.07, 4.0], [2.3, 9.37, 2.19], [3.14, 3.51, 7.57], [9.49, 3.09, 10.62], [8.86, 0.04, 4.66], [4.58, 11.18, 2.11], [5.15, 5.27, 2.12], [0.59, 6.83, 8.71], [9.81, 7.58, 9.54], [0.32, 3.27, 2.81], [7.72, 3.38, 2.4], [7.36, 0.32, 8.83], [10.24, 6.41, 6.32], [3.02, 8.69, 8.65], [4.79, 7.54, 7.75], [5.67, 2.4, 1.11], [8.22, 8.87, 10.67], [4.62, 5.28, 8.02], [4.95, 8.21, 2.03], [0.08, 7.51, 2.51], [6.43, 7.04, 4.17], [6.36, 7.55, 10.86], [7.87, 1.8, 0.59], [4.6, 8.12, 5.58], [8.33, 5.99, 8.69], [3.97, 9.61, 11.17], [9.17, 5.77, 3.6], [1.57, 3.63, 5.81], [8.97, 8.75, 7.39], [2.44, 2.84, 3.73], [8.92, 11.06, 7.09], [4.32, 11.27, 5.86], [4.87, 11.32, 8.99], [8.66, 11.27, 10.8], [10.91, 2.53, 6.34], [1.97, 7.52, 11.33], [6.97, 7.94, 8.46], [0.47, 5.03, 4.29], [1.48, 8.19, 6.2], [6.22, 1.46, 3.99], [0.08, 4.71, 9.55], [10.87, 6.0, 11.36], [3.59, 5.66, 0.36]]}}, "density": {"method": "It's an input.", "g_per_cm3": 2.56}, "pressure": {"method": "The static pressure at that density, in r²SCAN+rVV10 by our DFT code.", "known_error": "It was within 1.5 GPa of VASP's in 19 films. It depends on the quench, and isn't a prediction of a deposited film's stress.", "gpa": -0.4}, "thermal_conductivity": {"method": "Calculated by the harmonic theory of Allen and Feldman, in r²SCAN+rVV10 without spin, by our plane-wave PAW DFT code. That relaxed the cell's atoms again at its volume, to 0.003 eV/Å, and found its force constants by perturbation theory, at 500 eV and the k-point (¼, ¼, ¼). They were interpolated to 4×4×4 wavevectors. The long-ranged forces of the Born charges are left out in this cell, where the filled and empty levels at that k-point, which may be a defect's, lie within 0.5 eV, and the levels there are smeared by 0.05 eV. A mode's diffusivity sums its couplings to the others by the heat flux, and we gave that sum's delta function a Gaussian's standard deviation of 1.4 meV, which is four spacings of the lower half of the modes. The modes have Bose–Einstein statistics, and the structure is frozen at every temperature. Anharmonicity, the long free paths of sound waves, any electrons' heat and a film's interfaces are left out.", "known_error": "It failed its check, and can read far too low. For 17 films of silicon nitride, silicon and carbon at room temperature, it gave a median 0.7 of the measured value, and 0.4 to 1.0 for eight in ten. It told them apart no better than one constant does. Hydrogenated silicon came out at a third of the measured value, and a bulk diamond-like carbon at under a tenth. Three carbon films read 0.8 to 1.5 at room temperature, and 0.4 to 0.9 at 100 K.", "cautions": ["Some of these results are doubtful; see the notes after them."], "at_300_k_w_per_m_k": 0.91, "along_x_y_and_z_at_300_k_w_per_m_k": [0.965, 0.936, 0.83], "by_temperature_w_per_m_k": {"100 K": 0.437, "150 K": 0.637, "200 K": 0.767, "250 K": 0.852, "300 K": 0.91, "400 K": 0.981, "500 K": 1.02, "600 K": 1.04}, "notes_on_the_results": {"cautions": ["In this cell, halving or doubling the Gaussian changes the value at 100 K by 12%."]}}, "run_times": ["r²SCAN+rVV10 relaxation, perturbation theory and Allen–Feldman sums in our DFT code (98 atoms): 551 s on 16 vCPUs (AMD EPYC)."]}